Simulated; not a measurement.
{"formula": "Hg3AsS4Br", "space_group": "P6_3mc", "property": "Pockels effect", "method": {"name": "r²SCAN perturbation theory for χ⁽²⁾, the Raman tensors, the Born charges and the vibrations at Γ, in a clamped cell at 0 K and at low optical frequency", "program": "The DFT code, with our own scripts for combining those by Veithen, Gonze and Ghosez's formula", "known_error": "In our tests on ten bulk crystals with gaps over 1.5 eV in r²SCAN, a main entry was typically 16% from the measured one and 0.6 to 1.3 times it, but three or four times off against films of AlN and GaN, and other entries were rougher."}, "notes": ["r is in Voigt's notation, with x along a and z along c. Symmetry gives the entries that aren't listed, and all change sign in the inverted crystal.", "Each largest value is over all polarisations of the light and directions of the field. The field's sense, which isn't given, is the one that makes r positive, and its parts' signs follow that.", "A field E changes the refractive index n by −n³rE/2.", "The tests that give the known error had no compound of Hg.", "The values leave out spin–orbit coupling.", "The remaining notes are on the crystal's structure and ground state.", "The gap in r²SCAN is typically 20 to 30% too narrow, by our tests."], "structure": {"cell": {"a": 7.505, "c": 9.626}, "sites": [["Hg", "6c", 0.496, 0.504, 0], ["As", "2a", 0, 0, 0.0128], ["S", "2b", "1/3", "2/3", 0.1328], ["S", "6c", 0.1492, 0.8508, 0.3874], ["Br", "2b", "1/3", "2/3", 0.7174]], "relaxed_in": "r²SCAN", "starting_structure": "a measured one from the Crystallography Open Database"}, "values": {"largest_r_pm_per_V": 4.41, "largest_n3r_pm_per_V": 52.4, "largest_n3r_over_the_permittivity_along_the_field_pm_per_V": 5.03, "of_the_largest_r": {"light_polarised": "along c", "field": "along c", "electrons_part_pm_per_V": 0.75, "ions_part_pm_per_V": 3.66, "clamped_permittivity_along_the_field": 9.27, "vibrations_that_give_most": [{"frequency_cm-1": 100, "part_pm_per_V": 2.53, "kinetic_energy": "69% on Br and 21% on As"}, {"frequency_cm-1": 67, "part_pm_per_V": 1.43, "kinetic_energy": "55% on Hg, 19% on As, 13% on S and 13% on Br"}, {"frequency_cm-1": 90, "part_pm_per_V": -0.59, "kinetic_energy": "66% on Hg, 16% on As and 10% on S"}]}, "of_the_largest_n3r": {"light_polarised": "at θ = 43° from z, at any φ", "field": "at θ = 47° from z and at the light's φ plus 180°", "refractive_index": 2.402, "r_pm_per_V": 3.79, "electrons_part_pm_per_V": 0.05, "ions_part_pm_per_V": 3.73, "vibrations_that_give_most": [{"frequency_cm-1": 26, "part_pm_per_V": 1.3, "kinetic_energy": "97% on Hg"}, {"frequency_cm-1": 88, "part_pm_per_V": 1.22, "kinetic_energy": "44% on As, 28% on S and 25% on Hg"}]}, "r_pm_per_V": {"r33": 4.41, "r51": -2.76, "r13": 0.54}, "electrons_parts_pm_per_V": {"r33": 0.75, "r51": 0.43, "r13": 0.28}, "ions_parts_pm_per_V": {"r33": 3.66, "r51": -3.19, "r13": 0.26}, "refractive_indices_for_light_polarised": {"across c": 2.727, "along c": 2.196}}, "ground_state": {"method": "r²SCAN", "program": "dft", "energy_above_hull_meV_per_atom": 8, "magnetic_order": "none"}, "notes_on_the_results": {"notes": ["The electrons' response keeps r²SCAN's own gap, which is about 1.8 eV on its k-mesh, though a mesh can miss the band edges. The cell is clamped, as above its acoustic resonances, so the part that a piezoelectric strain adds is left out.", "The ratio of n³r to the clamped permittivity along the field is largest for about the same light and field as r."]}, "run_times": {"this_property": ["r²SCAN DFPT Raman tensors and χ⁽²⁾ with their ground state (18 atoms, 3×3×3 k-mesh, 100-point k-mesh for the density and further k-points of its own for the field's response): 9.2 min on 16 vCPUs (Intel Xeon).", "r²SCAN DFPT Γ-point phonons, permittivity and Born charges with their ground state (18 atoms, 48 k-points, further k-points of its own for the field's response): 91 s on 16 vCPUs (AMD EPYC).", "Together these used 2.8 vCPU-hours."]}}